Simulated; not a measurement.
{"formula": "C11H9F2NO3", "space_group": "P2_1", "property": "electric field gradients and quadrupole couplings", "method": {"name": "r²SCAN+rVV10", "program": "dft", "known_error": "In our tests on 74 crystals, 83 quadrupole couplings of various elements lay typically 10% from the measured ones, and within 25% four times in five, though small ones can be far off."}, "notes": ["The gradients are for atoms at rest. Vzz is the tensor's principal value of largest size. A coupling is the size of eQVzz/h, for the isotope's tabulated quadrupole moment Q (Stone, IAEA, INDC(NDS)-0833, 2021). A site's number counts its element's sites in the structure's order.", "Our tests had no ²H, and no ¹⁴N in a molecule. Where water or a CH₃, NH₃ or NH₄ group turns, a measured coupling is an average, and can be far smaller.", "The remaining notes are on the crystal's structure and ground state.", "In a crystal of molecules, the gap in r²SCAN+rVV10 was typically 35 to 45% narrower than by G₀W₀ in our tests."], "caution": "Some of these results are doubtful; see the notes after them.", "values": {"sites": {"C1": {"Vzz_1e21_V_per_m2": 3.29, "asymmetry": 0.14}, "C2": {"Vzz_1e21_V_per_m2": 1.91, "asymmetry": 0.33}, "C3": {"Vzz_1e21_V_per_m2": 1.96, "asymmetry": 0.33}, "C4": {"Vzz_1e21_V_per_m2": -4.23, "asymmetry": 0.79}, "C5": {"Vzz_1e21_V_per_m2": -4.25, "asymmetry": 0.84}, "C6": {"Vzz_1e21_V_per_m2": -0.98, "asymmetry": 0.28}, "C7": {"Vzz_1e21_V_per_m2": 3.79, "asymmetry": 0.83}, "C8": {"Vzz_1e21_V_per_m2": 2.0, "asymmetry": 0.64}, "C9": {"Vzz_1e21_V_per_m2": 3.45, "asymmetry": 0.4}, "C10": {"Vzz_1e21_V_per_m2": 3.78, "asymmetry": 0.55}, "C11": {"Vzz_1e21_V_per_m2": 1.15, "asymmetry": 0.87}, "H1": {"Vzz_1e21_V_per_m2": 2.93, "asymmetry": 0.07, "isotope": "2H", "quadrupole_coupling_size_MHz": 0.203, "highest_NQR_line_MHz": 0.155}, "H2": {"Vzz_1e21_V_per_m2": 2.88, "asymmetry": 0.06, "isotope": "2H", "quadrupole_coupling_size_MHz": 0.199, "highest_NQR_line_MHz": 0.152}, "H3": {"Vzz_1e21_V_per_m2": 2.84, "asymmetry": 0.07, "isotope": "2H", "quadrupole_coupling_size_MHz": 0.196, "highest_NQR_line_MHz": 0.151}, "H4": {"Vzz_1e21_V_per_m2": 2.64, "asymmetry": 0.01, "isotope": "2H", "quadrupole_coupling_size_MHz": 0.183, "highest_NQR_line_MHz": 0.138}, "H5": {"Vzz_1e21_V_per_m2": 2.28, "asymmetry": 0.11, "isotope": "2H", "quadrupole_coupling_size_MHz": 0.157, "highest_NQR_line_MHz": 0.122}, "H6": {"Vzz_1e21_V_per_m2": 2.66, "asymmetry": 0.06, "isotope": "2H", "quadrupole_coupling_size_MHz": 0.184, "highest_NQR_line_MHz": 0.141}, "H7": {"Vzz_1e21_V_per_m2": 2.71, "asymmetry": 0.05, "isotope": "2H", "quadrupole_coupling_size_MHz": 0.187, "highest_NQR_line_MHz": 0.143}, "H8": {"Vzz_1e21_V_per_m2": 2.69, "asymmetry": 0.02, "isotope": "2H", "quadrupole_coupling_size_MHz": 0.186, "highest_NQR_line_MHz": 0.141}, "H9": {"Vzz_1e21_V_per_m2": 2.73, "asymmetry": 0.04, "isotope": "2H", "quadrupole_coupling_size_MHz": 0.188, "highest_NQR_line_MHz": 0.143}, "O1": {"Vzz_1e21_V_per_m2": 12.5, "asymmetry": 0.24, "isotope": "17O", "quadrupole_coupling_size_MHz": 7.75, "highest_NQR_line_MHz": 2.3}, "O2": {"Vzz_1e21_V_per_m2": -12.3, "asymmetry": 0.61, "isotope": "17O", "quadrupole_coupling_size_MHz": 7.64, "highest_NQR_line_MHz": 2.15}, "O3": {"Vzz_1e21_V_per_m2": -15.1, "asymmetry": 0.02, "isotope": "17O", "quadrupole_coupling_size_MHz": 9.35, "highest_NQR_line_MHz": 2.8}, "N": {"Vzz_1e21_V_per_m2": -8.88, "asymmetry": 0.18, "Vzz_axis": "at 84° to its shortest bond (to C)", "isotope": "14N", "quadrupole_coupling_size_MHz": 4.39, "highest_NQR_line_MHz": 3.49}, "F1": {"Vzz_1e21_V_per_m2": 27.7, "asymmetry": 0.17}, "F2": {"Vzz_1e21_V_per_m2": 27.6, "asymmetry": 0.17}}}, "structure": {"cell": {"a": 6.857, "b": 10.388, "c": 7.023, "beta": 100.4}, "sites": [["C", "2a", 0.0492, 0, 0.1679], ["C", "2a", 0.09, 0.0752, 0.0164], ["C", "2a", 0.1354, 0.8794, 0.2067], ["C", "2a", 0.2178, 0.0279, 0.9022], ["C", "2a", 0.263, 0.8363, 0.0892], ["C", "2a", 0.2855, 0.3267, 0.3248], ["C", "2a", 0.2817, 0.4308, 0.4766], ["C", "2a", 0.3068, 0.9078, 0.9348], ["C", "2a", 0.3506, 0.3821, 0.1429], ["C", "2a", 0.3799, 0.7654, 0.6848], ["C", "2a", 0.4411, 0.2237, 0.396], ["H", "2a", 0.0207, 0.1679, 0.9832], ["H", "2a", 0.0546, 0.5354, 0.7456], ["H", "2a", 0.1051, 0.8201, 0.3249], ["H", "2a", 0.1349, 0.288, 0.2897], ["H", "2a", 0.1875, 0.6035, 0.503], ["H", "2a", 0.2846, 0.3313, 0.0105], ["H", "2a", 0.3197, 0.4844, 0.1228], ["H", "2a", 0.3975, 0.1282, 0.3376], ["H", "2a", 0.4754, 0.2167, 0.5532], ["O", "2a", 0.1761, 0.5319, 0.4037], ["O", "2a", 0.2087, 0.7229, 0.6429], ["O", "2a", 0.3633, 0.4221, 0.6448], ["N", "2a", 0.4347, 0.8589, 0.8165], ["F", "2a", 0.2569, 0.0978, 0.7534], ["F", "2a", 0.3489, 0.7202, 0.12]], "relaxed_in": "r²SCAN+rVV10", "starting_structure": "a measured one from the Crystallography Open Database"}, "ground_state": {"method": "r²SCAN+rVV10", "program": "dft", "energy_above_hull_meV_per_atom": 256, "magnetic_order": "none"}, "notes_on_the_results": {"notes": ["By Löwdin's projections, N's p orbital along the axis of Vzz holds 1.58 electrons, and the two across it 1.18 each on average. These counts move charge from anions to cations, so they compare only between sites with like neighbours, and to about 0.03 electron. In our tests such counts followed large changes of a gradient, but not always those of about 10%.", "Where the asymmetry is near 1, Vzz's sign and axis say little.", "The remaining notes are on the crystal's structure and ground state.", "Its volume ends 5% smaller than in the measured structure from which it began. The calculation leaves out thermal and zero-point expansion."]}, "run_times": {"this_property": ["r²SCAN+rVV10 single point with electric field gradients (52 atoms, 90 k-points): 26 s on 16 vCPUs (Intel Xeon).", "r²SCAN+rVV10 single point (52 atoms, 90 k-points): 60 s on 16 vCPUs (Intel Xeon).", "Together these used 23 vCPU-minutes."]}}